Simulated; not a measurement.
{"formula": "BaAgP3O9", "space_group": "P2_12_12_1", "property": "electronic permittivity and Born charges", "method": {"name": "HSE06 perturbation theory, with the ions held, on the structure from r²SCAN", "program": "dft", "known_error": "In our tests of HSE06 on 19 crystals without moments, the electronic permittivity was typically 2% from the measured one, and at worst 35% too low."}, "notes": ["The indices and the reflectance, at normal incidence, hold well below the gap and above the vibrations, and the polarisability is by Clausius and Mossotti's relation. A single permittivity is a mean over directions, and the single index and the reflectance follow from the mean electronic permittivity. The principal indices are listed lowest first, and the birefringence is their spread.", "Tensors have x along a and y in the plane of a and b, and a Born tensor is that of the atom at its site's listed position, with a row for each direction of the field. An element's sites are numbered in the structure's order.", "The structure's stability wasn't tested in HSE06.", "The remaining notes are on the crystal's structure and ground state.", "r²SCAN puts Cu's and Ag's filled d levels too high, so such a compound's gap is typically 0.8 to 1.5 eV too narrow, and can close."], "structure": {"cell": {"a": 5.91, "b": 11.113, "c": 12.358}, "sites": [["Ag", "4a", 0.1029, 0.0166, 0.3665], ["Ba", "4a", 0.0958, 0.3904, 0.4187], ["P", "4a", 0.0896, 0.2956, 0.6854], ["P", "4a", 0.1055, 0.6537, 0.6432], ["P", "4a", 0.1113, 0.9138, 0.6317], ["O", "4a", -0.0075, 0.0627, 0.9308], ["O", "4a", 0.0139, 1.001, 0.5526], ["O", "4a", 0.0837, 0.1797, 0.763], ["O", "4a", 0.0766, 0.4021, 0.7732], ["O", "4a", 0.1062, 0.7815, 0.5806], ["O", "4a", 0.1154, 0.7979, 0.886], ["O", "4a", 0.1633, 0.0587, 0.1796], ["O", "4a", 0.1733, 0.3673, 0.1978], ["O", "4a", 0.1886, 0.6994, 0.1287]], "relaxed_in": "r²SCAN", "starting_structure": "a measured one from the Crystallography Open Database"}, "values": {"electronic_permittivity": 2.59, "refractive_index": 1.61, "principal_refractive_indices": [1.606, 1.61, 1.615], "birefringence": 0.008, "reflectance_below_the_gap": 0.055, "electronic_polarisability_Å3_per_formula_unit": 16.8, "electronic_permittivity_tensor": [[2.58, 0, 0], [0, 2.59, 0], [0, 0, 2.61]], "born_charges_e": [{"site": "Ag", "mean": 1.38, "tensor": [[1.46, 0.11, -0.03], [0.07, 1.22, -0.14], [-0.07, -0.09, 1.45]]}, {"site": "Ba", "mean": 2.76, "tensor": [[2.69, -0.07, -0.04], [-0.07, 2.75, 0.17], [-0.09, 0.21, 2.86]]}, {"site": "P1", "mean": 3.41, "tensor": [[3.34, 0.02, -0.52], [0, 3.17, -0.2], [-0.1, -0.02, 3.71]]}, {"site": "P2", "mean": 3.42, "tensor": [[3.17, 0.13, 0.32], [-0.44, 3.97, 0.1], [0, 0.33, 3.12]]}, {"site": "P3", "mean": 3.42, "tensor": [[3.16, 0, 0.18], [0.49, 3.77, -0.07], [0.04, -0.64, 3.32]]}, {"site": "O1", "mean": -1.56, "tensor": [[-1.33, 0.29, -0.2], [0.28, -1.8, 0.62], [-0.23, 0.63, -1.56]]}, {"site": "O2", "mean": -1.59, "tensor": [[-1.44, 0.35, -0.19], [0.34, -1.5, 0.43], [-0.3, 0.58, -1.82]]}, {"site": "O3", "mean": -1.68, "tensor": [[-1.36, -0.23, 0.57], [-0.32, -1.77, 0.85], [0.56, 0.72, -1.91]]}, {"site": "O4", "mean": -1.67, "tensor": [[-1.32, 0.19, 0.58], [0.24, -1.56, -0.68], [0.62, -0.73, -2.13]]}, {"site": "O5", "mean": -1.65, "tensor": [[-0.84, -0.05, -0.05], [-0.03, -3.02, 0.11], [-0.02, 0.16, -1.09]]}, {"site": "O6", "mean": -1.62, "tensor": [[-1.81, 0.13, -0.27], [0.08, -1.39, -0.09], [-0.44, 0, -1.67]]}, {"site": "O7", "mean": -1.52, "tensor": [[-1.82, -0.42, 0.31], [-0.6, -1.3, 0.09], [0.21, -0.09, -1.42]]}, {"site": "O8", "mean": -1.52, "tensor": [[-1.84, 0.32, 0.48], [0.53, -1.27, -0.1], [0.26, 0.05, -1.45]]}, {"site": "O9", "mean": -1.59, "tensor": [[-2.07, 0.05, -0.46], [0.04, -1.28, -0.05], [-0.48, 0, -1.41]]}]}, "ground_state": {"method": "r²SCAN", "program": "dft", "energy_above_hull_meV_per_atom": 0, "magnetic_order": "none"}, "run_times": {"this_property": ["HSE06 single point (56 atoms, 4 k-points): 50 s on 16 vCPUs (AMD EPYC).", "HSE06 DFPT permittivity and Born charges with their ground state (56 atoms, 4 k-points, further k-points of its own for the field's response): 2.9 min on 32 vCPUs (AMD EPYC).", "Together these used 1.7 vCPU-hours."]}}